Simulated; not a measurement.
{"formula": "CaFeV(P2O7)2", "space_group": "P1", "property": "effective masses", "method": {"name": "r²SCAN+U without spin–orbit coupling or phonons, as the bare bands' conductivity masses, averaged over each edge's carriers at 300 K", "program": "The DFT code and BoltzTraP2 26.3.1"}, "notes": ["A carrier's mass is the harmonic mean over directions.", "The distance to the next band is the least at one k-point, among the states within 0.1 eV of the edge.", "A density-of-states mass is that of one band with both spins which would hold as many carriers.", "The moments are held in their order, which a real crystal may have lost at 300 K. Another order, even of nearly the same energy, can halve or double a heavy mass.", "Values are capped at 50 mₑ. A heavier mass is only rough, and the interpolation's noise can make it far too light.", "These masses can depend strongly on the U, and with the same U two codes differed by a quarter in one of our tests. Real carriers in such a crystal may hop as small polarons, which are left out.", "Coordinates of k are in the reciprocal axes of the conventional cell.", "The remaining notes are on the crystal's structure and ground state.", "In our tests on oxides, the gap in r²SCAN with a U missed measured ones by 0.5 eV on average, and was about as often too wide as too narrow.", "r²SCAN+U can choose the wrong magnetic order, or give one to a crystal that really has none."], "caution": "Some of these results are doubtful; see the notes after them.", "structure": {"cell": {"a": 4.868, "b": 7.059, "c": 8.245, "alpha": 88.1, "beta": 89.58, "gamma": 69.76}, "sites": [["Ca", "1a", 0.1931, -0.0391, -0.0016], ["Fe", "1a", 0.914, 0.4518, 0.13], ["V", "1a", 0.4863, 0.8822, 0.6069], ["P", "1a", 0.0944, 0.6364, 0.7906], ["P", "1a", 0.3042, 0.6729, 0.3035], ["P", "1a", 0.4949, 0.244, 0.8979], ["P", "1a", 0.9003, 0.079, 0.3955], ["O", "1a", 0.0861, 0.9059, 0.2682], ["O", "1a", 0.0938, 0.0695, 0.5401], ["O", "1a", 0.1175, 0.5421, 0.294], ["O", "1a", 0.2999, 0.2518, 0.0471], ["O", "1a", 0.2821, 0.7714, 0.7794], ["O", "1a", 0.315, 0.4123, 0.7683], ["O", "1a", 0.4447, 0.6673, 0.4642], ["O", "1a", 0.5071, 0.6539, 0.1551], ["O", "1a", 0.5414, 0.0448, 0.8172], ["O", "1a", 0.6345, 1.0248, 0.4386], ["O", "1a", 0.7786, 0.2731, 0.9438], ["O", "1a", 0.8699, 0.6789, 0.6586], ["O", "1a", 0.8301, 0.266, 0.2866], ["O", "1a", 0.973, 0.6528, 0.9632]], "relaxed_in": "r²SCAN+U (U = 2.5 eV on Fe and 1 eV on V)", "starting_structure": "a calculated one from the Alexandria database"}, "values": {"electron_mass_mₑ": "over 50", "electron_masses_by_direction_mₑ": {"at 7° from a": 34, "at 7° from the normal to the ac plane": "over 50", "along c": "over 50"}, "electron_density_of_states_mass_mₑ": 16, "effective_density_of_conduction_states_at_300_K_per_cm3": 1.6e+21, "conduction_bottom_at": "zone-boundary point k = (0, 0.5, 0)", "distance_to_the_next_conduction_band_of_its_spin_eV": 0.01, "distance_to_the_conduction_bottom_of_the_other_spin_eV": 1.95, "hole_mass_mₑ": 21, "hole_masses_by_direction_mₑ": {"at 3° from a": 8.1, "at 12° from [1−1−1]": "over 50", "at 25° from [1−11]": "over 50"}, "hole_density_of_states_mass_mₑ": 9.3, "effective_density_of_valence_states_at_300_K_per_cm3": 7.1e+20, "valence_top_at": "zone-boundary point k = (0.5, 0.5, 0.5)", "distance_to_the_next_valence_band_of_its_spin_eV": 0.03, "distance_to_the_valence_top_of_the_other_spin_eV": 1.59}, "ground_state": {"method": "r²SCAN+U", "program": "dft", "energy_above_hull_meV_per_atom": 27, "magnetic_order": "ferrimagnetic", "kind_of_order_is_decided_in_this_method": false}, "notes_on_the_results": {"notes": ["Electrons, whose edge lies at the zone-boundary point k = (0, 0.5, 0): 33.6 mₑ at 7° from a, 62 at 7° from the normal to the ac plane and 1000 along c, with a harmonic mean of 64. Their density-of-states mass, that of one band with both spins which would hold as many carriers as all their valleys do, is 15.9 mₑ. At the edge's own wavevector, the next band of its spin lies 0.09 eV higher. Among the states within 0.1 eV of the edge, that vertical distance falls to about 0.01 eV. The other spin's edge lies about 1.95 eV higher.", "Holes, whose edge lies at the zone-boundary point k = (0.5, 0.5, 0.5): 8.05 mₑ at 3° from a, 56 at 12° from [1−1−1] and 420 at 25° from [1−11], with a harmonic mean of 20.8. Their density-of-states mass, that of one band with both spins which would hold as many carriers as all their valleys do, is 9.27 mₑ. At the edge's own wavevector, the next band of its spin lies 0.19 eV lower. Among the states within 0.1 eV of the edge, that vertical distance falls to about 0.03 eV. The other spin's edge lies about 1.59 eV lower.", "HSE06 puts the conduction bottom at zone-boundary point k = (0.5, 0, 0), so the electrons' masses may differ from these.", "The gap of these bands, 1.15 eV, is well under HSE06's, 2.36, but HSE06 can overstate the gaps of such compounds, so either may be the nearer.", "The remaining notes are on the crystal's structure and ground state.", "The crystal's relaxation moved far from the starting structure.", "Another structure of this formula, one from the Materials Project in space group P1 too but with its atoms arranged differently, lies 8 meV per atom below the crystal.", "The magnetic order is undecided, since the lowest states are too close to rank with confidence."], "on_the_method": {"known_error": "We have no test on magnets or on bands as narrow as its electrons' and holes', whose masses depend strongly on the functional and the U, and whose real carriers often hop as small polarons."}}, "run_times": {"this_property": ["r²SCAN+U single point with band energies, 4 runs (21 atoms, 160 k-points, spin-polarised): from 69 s (bands at 110 k-points) to 2.4 min (bands at 320 k-points) on 16 vCPUs, summing to 7.6 min.", "BoltzTraP2, band interpolation and Boltzmann transport (21 atoms, 5 bands, 205 irreducible k-points): 3 s on 4 vCPUs (AMD EPYC).", "Together these used 2.0 vCPU-hours."]}}